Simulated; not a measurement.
{"material": "amorphous SiO₂/largely crystalline HfO₂ with an oxide layer of 50% Be and 50% In", "family": "dipole layers between amorphous silica and largely crystalline hafnia", "design": {"dopant": "Be", "codopant": "In", "share": 50}, "added_cations_1e14_per_cm2": {"Be": 3.63, "In": 3.63}, "method": "Learned potentials made this structure. NEP89 quenched the two films, and PET-MAD relaxed them, and then, with every mass set to 25 u, melted the middle of the stack at 5000 K, held it at 3200 K for 4.5 ps, cooled it to 1400 K in 9 ps and then to 100 K, and relaxed it. r²SCAN at 500 eV (PAW, Γ point, dipole correction) then relaxed it for up to 12 steps, towards 0.12 eV/Å. Atoms tagged 0 stayed where the potentials put them, and those tagged 2 moved as one body. The undoped stacks' and crystalline oxides' values were calculated beforehand in the DFT code, with the same PAW files. A threshold shift is the vacuum step of a blank, which is the same stack with a layer of HfO₂, less this stack's.", "check_against_measurements": "This method missed its check: for six elements, differences between mean shifts were 0.32 V off, where 0.25 was allowed and predicting no change gives 0.44. That supports a large change's direction, and not its size. The other quantities are unchecked. No measured shift was compared for Be. No measured shift was compared for In.", "limits": "There is no silicon channel, gate metal or fixed charge, and the layer was put at the interface by hand. The potentials have no explicit long-range electrostatics. PET-MAD's energies favour large dipoles more than r²SCAN's do, so it probably exaggerates differences between layers. The slab's free faces can set its gap. The melt's height is fixed by an assumed volume for each oxide, which the added thickness mostly repeats.", "note": "This is one small glass. Its step scatters from glass to glass by 0.6 to 1.2 V, depending on the layer, so only the mean of many is a prediction. A state's shares are as the DFT code divides it among the atoms, and another division would give other shares.", "zero_of_the_shifts": "The blank only adds HfO₂ to HfO₂, which should shift nothing, yet its vacuum step lies 0.26 ± 0.05 V from that of the stack with no layer, for an unknown cause. So the zero of these shifts is unsure by about that much, and those from the blank were mostly more negative than the measured ones. This layer's mean shift is negative from the blank and positive from the stack with no layer, so the calculation doesn't show which way it moves a threshold.", "threshold_shift_of_all_cells_V": {"mean": -0.078, "standard_error": 0.077, "cells": 125, "mean_from_the_stack_with_no_layer": 0.182}, "r2SCAN": {"vacuum_step_hafnia_less_silica_eV": -2.247, "slab_gap_eV": 3.406, "highest_filled_state_shares": {"O": 0.95, "Si": 0.03, "Hf": 0.0, "In": 0.01, "Be": 0.0}, "lowest_empty_state_shares": {"O": 0.55, "Si": 0.01, "Hf": 0.15, "In": 0.28, "Be": 0.02}, "threshold_shift_V": 0.57, "largest_force_left_eV_per_angstrom": 0.105, "dopants": {"Be": {"effective_coordination_number": 2.88, "oxygen_bond_angstrom": 1.534, "share_of_its_oxygens_on_Si": 0.42, "share_of_its_oxygens_on_Hf": 0.5}, "In": {"effective_coordination_number": 4.83, "oxygen_bond_angstrom": 2.141, "share_of_its_oxygens_on_Si": 0.31, "share_of_its_oxygens_on_Hf": 0.62}}, "Si_O_Si_bridges": 42, "oxygens_on_one_Si": 12, "O_O_bonds": 0}, "structure_from_the_learned_potentials": {"cell_angstrom": [10.5, 10.5, 28.0], "elements": "O O O O Si O O Si Si Si O O Si O O O O Si Si O O O O O Si Si O Si O O O O O Si Si Si O Si Si Si Si O O O O O O Si O O O O O O O O O O Si Si Si O O Si O O Si O O O Si O O O Hf O O Hf O O O Hf O O Hf O Hf Hf O O O O Hf Hf Hf O O O Hf Hf O O O O O O O Hf Hf Hf Hf O O Hf Hf O O O O Hf O O Hf Hf O Hf O Hf O O O Hf O O O O O O Hf O O O O O O O In O Be O O Be In Be In O O Be O O O In", "tags": "010010111110011101101110100110101000000001110010011010100001000001101110212112121222212221121112211222222211111112221111121121121212121222221211111111111111111111", "positions_angstrom": [[6.782, 2.084, 7.351], [9.509, 7.757, 10.73], [2.41, 1.189, 8.148], [6.141, 0.869, 5.111], [10.475, 6.781, 11.692], [6.708, 7.78, 6.38], [6.411, 2.012, 14.508], [9.67, 0.675, 11.869], [10.304, 4.956, 9.61], [5.418, 7.398, 10.406], [2.234, 3.273, 11.742], [4.824, 8.987, 5.232], [7.979, 6.825, 6.798], [4.797, 2.585, 12.284], [4.703, 6.245, 9.589], [0.751, 5.888, 10.552], [10.348, 5.186, 8.033], [2.442, 0.411, 9.572], [8.475, 7.039, 9.693], [9.706, 1.882, 7.754], [1.329, 1.168, 10.416], [5.023, 8.899, 9.957], [8.76, 5.435, 9.879], [5.014, 4.557, 7.548], [5.172, 10.379, 10.64], [10.426, 5.354, 6.418], [1.465, 5.712, 5.966], [0.957, 2.58, 11.09], [2.127, 9.368, 9.193], [2.702, 5.34, 8.243], [0.176, 3.444, 9.974], [10.083, 3.88, 5.861], [8.282, 0.657, 12.667], [9.359, 0.531, 8.588], [7.016, 2.098, 5.738], [4.957, 0.007, 5.839], [5.346, 5.989, 5.29], [6.513, 0.741, 8.208], [1.21, 9.049, 7.871], [5.143, 7.518, 5.899], [9.977, 2.309, 6.207], [7.0, 7.306, 10.216], [0.152, 10.092, 12.599], [8.851, 5.895, 15.5], [9.336, 6.486, 5.922], [7.905, 10.429, 8.226], [3.714, 0.527, 10.534], [2.366, 6.455, 7.116], [0.948, 1.643, 5.872], [5.707, 10.098, 12.167], [6.108, 0.876, 9.766], [7.331, 5.355, 6.987], [9.627, 5.839, 12.674], [8.602, 1.874, 5.398], [4.07, 3.711, 9.937], [1.222, 7.476, 7.662], [6.362, 3.542, 5.338], [3.753, 7.246, 6.762], [2.174, 0.802, 6.552], [3.477, 3.529, 15.516], [5.979, 4.816, 6.268], [10.334, 9.829, 8.147], [5.356, 10.391, 7.437], [4.13, 4.898, 8.864], [1.809, 9.721, 6.524], [1.024, 7.683, 12.53], [3.815, 3.657, 11.578], [3.577, 0.885, 5.732], [9.353, 0.639, 10.24], [4.116, 2.705, 16.822], [0.685, 8.89, 13.586], [8.545, 7.534, 8.117], [7.503, 5.775, 21.062], [2.314, 2.615, 14.851], [2.251, 6.894, 21.359], [2.032, 4.29, 18.727], [5.265, 10.134, 15.234], [9.253, 1.643, 21.36], [6.081, 6.629, 15.257], [7.501, 8.302, 20.87], [4.404, 5.116, 18.124], [4.001, 4.311, 22.459], [3.993, 3.054, 20.876], [5.752, 8.267, 22.822], [2.251, 1.646, 21.36], [4.004, 5.111, 12.215], [5.754, 6.893, 21.354], [4.001, 9.56, 22.457], [2.254, 5.46, 22.889], [1.548, 9.793, 18.133], [9.138, 1.813, 19.122], [0.498, 8.301, 20.873], [7.575, 8.557, 18.834], [0.391, 3.049, 18.632], [3.842, 3.287, 18.776], [5.755, 5.459, 22.882], [0.5, 3.052, 20.878], [3.842, 7.39, 16.844], [0.424, 3.024, 15.359], [5.753, 1.643, 21.359], [9.252, 3.016, 22.83], [2.249, 8.268, 22.828], [5.752, 0.207, 22.885], [2.253, 0.209, 22.886], [4.001, 0.528, 21.067], [7.501, 3.051, 20.875], [2.7, 4.873, 15.929], [9.294, 5.84, 17.447], [7.567, 3.215, 18.765], [2.474, 6.028, 17.579], [5.691, 6.434, 17.233], [0.567, 6.9, 17.268], [8.165, 10.139, 15.559], [0.502, 9.556, 22.458], [7.502, 9.556, 22.456], [9.253, 0.206, 22.887], [6.016, 7.25, 19.061], [5.701, 2.347, 19.107], [7.717, 7.518, 17.091], [6.939, 0.134, 13.962], [9.293, 4.349, 18.926], [7.503, 0.526, 21.068], [8.812, 0.519, 17.237], [8.184, 7.747, 15.065], [9.251, 8.264, 22.825], [0.576, 8.31, 18.786], [0.164, 4.249, 16.886], [7.504, 4.309, 22.455], [7.159, 4.776, 17.396], [9.251, 5.458, 22.884], [0.005, 1.719, 16.83], [0.503, 4.308, 22.462], [3.82, 0.056, 17.505], [5.751, 3.019, 22.827], [1.964, 9.284, 14.498], [0.503, 0.525, 21.067], [0.504, 5.773, 21.069], [2.251, 3.018, 22.832], [9.254, 6.892, 21.356], [3.993, 8.303, 20.873], [9.202, 7.103, 19.205], [4.001, 5.777, 21.068], [10.382, 2.129, 12.215], [9.392, 9.508, 18.367], [6.964, 10.307, 18.076], [2.16, 7.077, 19.281], [5.438, 5.753, 13.458], [2.272, 1.769, 19.087], [8.828, 4.844, 13.452], [9.955, 8.376, 14.532], [7.507, 2.184, 16.968], [5.349, 2.756, 13.648], [3.449, 9.265, 15.878], [2.568, 0.369, 18.304], [5.559, 0.945, 16.893], [4.796, 3.893, 14.638], [9.335, 3.546, 14.385], [6.011, 8.616, 12.562], [7.25, 4.73, 13.527], [7.111, 8.55, 13.584], [5.267, 7.405, 12.048], [7.386, 3.754, 15.354]]}, "structure_after_r2SCAN": {"cell_angstrom": [10.5, 10.5, 28.0], "elements": "O O O O Si O O Si Si Si O O Si O O O O Si Si O O O O O Si Si O Si O O O O O Si Si Si O Si Si Si Si O O O O O O Si O O O O O O O O O O Si Si Si O O Si O O Si O O O Si O O O Hf O O Hf O O O Hf O O Hf O Hf Hf O O O O Hf Hf Hf O O O Hf Hf O O O O O O O Hf Hf Hf Hf O O Hf Hf O O O O Hf O O Hf Hf O Hf O Hf O O O Hf O O O O O O Hf O O O O O O O In O Be O O Be In Be In O O Be O O O In", "tags": "010010111110011101101110100110101000000001110010011010100001000001101110212112121222212221121112211222222211111112221111121121121212121222221211111111111111111111", "positions_angstrom": [[6.782, 2.084, 7.351], [9.436, 7.849, 10.682], [2.41, 1.189, 8.148], [6.141, 0.869, 5.111], [10.343, 6.871, 11.668], [6.708, 7.78, 6.38], [6.063, 2.258, 14.62], [9.407, 0.812, 11.84], [10.226, 5.004, 9.607], [5.349, 7.491, 10.331], [2.108, 3.283, 11.688], [4.824, 8.987, 5.232], [7.979, 6.825, 6.798], [4.652, 2.718, 12.318], [4.71, 6.266, 9.555], [0.648, 5.936, 10.585], [10.348, 5.186, 8.033], [2.343, 0.438, 9.568], [8.403, 7.099, 9.68], [9.706, 1.882, 7.754], [1.191, 1.178, 10.372], [4.939, 8.986, 9.871], [8.682, 5.494, 9.862], [5.014, 4.557, 7.548], [5.053, 10.467, 10.558], [10.426, 5.354, 6.418], [1.465, 5.712, 5.966], [0.825, 2.588, 11.06], [2.091, 9.38, 9.214], [2.702, 5.34, 8.243], [0.053, 3.487, 9.972], [10.083, 3.88, 5.861], [7.979, 0.959, 12.561], [9.359, 0.531, 8.588], [7.016, 2.098, 5.738], [4.957, 0.007, 5.839], [5.346, 5.989, 5.29], [6.513, 0.741, 8.208], [1.21, 9.049, 7.871], [5.143, 7.518, 5.899], [9.977, 2.309, 6.207], [6.936, 7.418, 10.195], [-0.252, 10.131, 12.556], [8.371, 6.047, 15.512], [9.336, 6.486, 5.922], [7.905, 10.429, 8.226], [3.61, 0.63, 10.514], [2.366, 6.455, 7.116], [0.948, 1.643, 5.872], [5.488, 10.236, 12.109], [6.052, 0.934, 9.741], [7.331, 5.355, 6.987], [9.412, 5.973, 12.618], [8.602, 1.874, 5.398], [4.026, 3.705, 9.917], [1.222, 7.476, 7.662], [6.362, 3.542, 5.338], [3.753, 7.246, 6.762], [2.174, 0.802, 6.552], [3.076, 3.724, 15.381], [5.979, 4.816, 6.268], [10.334, 9.829, 8.147], [5.356, 10.391, 7.437], [4.13, 4.898, 8.864], [1.809, 9.721, 6.524], [0.823, 7.781, 12.578], [3.666, 3.722, 11.528], [3.577, 0.885, 5.732], [9.222, 0.71, 10.216], [3.74, 3.011, 16.719], [0.364, 9.011, 13.561], [8.545, 7.534, 8.117], [7.062, 6.226, 20.926], [1.99, 2.727, 14.719], [1.81, 7.345, 21.223], [1.636, 4.68, 18.666], [4.947, 10.353, 15.108], [8.812, 2.094, 21.224], [5.731, 6.848, 15.142], [7.06, 8.752, 20.734], [3.93, 5.463, 17.912], [3.56, 4.762, 22.323], [3.552, 3.505, 20.74], [5.31, 8.718, 22.686], [1.81, 2.097, 21.224], [3.771, 5.22, 12.078], [5.312, 7.344, 21.218], [3.559, 10.011, 22.321], [1.813, 5.911, 22.753], [1.149, 10.199, 17.954], [8.748, 2.221, 19.03], [0.057, 8.752, 20.737], [7.141, 9.013, 18.676], [-0.034, 3.464, 18.549], [3.426, 3.645, 18.642], [5.313, 5.91, 22.746], [0.058, 3.503, 20.742], [3.36, 7.637, 16.633], [0.251, 3.563, 15.335], [5.311, 2.094, 21.223], [8.811, 3.467, 22.694], [1.808, 8.719, 22.692], [5.31, 0.658, 22.749], [1.811, 0.66, 22.75], [3.56, 0.98, 20.93], [7.06, 3.502, 20.738], [2.043, 4.933, 15.794], [8.833, 6.209, 17.474], [7.141, 3.618, 18.666], [1.951, 6.359, 17.444], [5.245, 6.783, 17.119], [0.088, 7.319, 17.154], [7.918, 10.57, 15.426], [0.06, 10.007, 22.321], [7.061, 10.007, 22.319], [8.811, 0.657, 22.751], [5.56, 7.716, 18.894], [5.288, 2.745, 19.009], [7.326, 7.925, 16.965], [6.639, 0.413, 13.855], [8.853, 4.761, 18.926], [7.061, 0.977, 20.932], [8.523, 0.961, 17.084], [7.85, 7.926, 14.985], [8.81, 8.716, 22.689], [0.154, 8.746, 18.633], [-0.259, 4.729, 16.913], [7.062, 4.76, 22.319], [6.713, 5.225, 17.459], [8.809, 5.91, 22.748], [-0.279, 2.21, 16.762], [0.061, 4.759, 22.326], [3.46, 0.424, 17.358], [5.309, 3.47, 22.691], [1.599, 9.517, 14.451], [0.061, 0.976, 20.931], [0.062, 6.224, 20.932], [1.809, 3.469, 22.696], [8.812, 7.343, 21.219], [3.552, 8.754, 20.736], [8.756, 7.553, 19.106], [3.559, 6.228, 20.931], [10.236, 2.188, 12.187], [8.981, 9.936, 18.264], [6.614, 10.781, 17.883], [1.726, 7.458, 19.112], [5.153, 5.919, 13.346], [1.872, 2.151, 18.942], [8.56, 4.92, 13.221], [9.646, 8.476, 14.516], [7.284, 2.661, 16.866], [5.066, 3.007, 13.701], [3.092, 9.592, 15.781], [2.183, 0.773, 18.119], [5.204, 1.304, 16.652], [4.39, 4.176, 14.56], [9.146, 3.8, 14.273], [5.777, 8.786, 12.523], [6.975, 4.87, 13.376], [6.862, 8.816, 13.547], [5.128, 7.542, 11.967], [7.226, 4.107, 15.286]]}, "run_times": ["melt and quench of 2 cells with the learned potential PET-MAD, 64 runs (162 atoms): 2,107 to 5,176 s each on 4 vCPUs (AMD EPYC, Intel Xeon).", "r²SCAN relaxation, 128 runs (162 atoms): 114 to 849 s each on 16 vCPUs (AMD EPYC, Intel Xeon).", "HSE06 single point, 4 runs (162 atoms): 663 to 802 s each on 16 vCPUs (Intel Xeon)."]}